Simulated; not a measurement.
{"fragment": "CH3C(O)2CHC(CH3)O", "formula": "C5H7O3", "face": "Rh(211)", "about": "Part of a network of reactions for the thermal atomic layer deposition of Rh on itself. The slab was cut from the crystal at rev-vdW-DF2's lattice (a = 3.811 Å), and is 8.4 Å thick, with its lowest 50% of atoms held. It has (111) terraces three atoms wide, between (100) steps. In rev-vdW-DF2's tests of this slab with Cl, CO and an adatom, a finer k-mesh than the energies' moved an energy of adsorption by up to 0.02 eV (1.3%), a wider cell (where the site was the same) by 0.006 eV (0.4%), and more held layers by 0.03 eV (1.7%), where the percentages are of those energies' mean size. The clean slab has no moment in rev-vdW-DF2, but r²SCAN+rVV10 has a magnetic state that is 2 meV an atom lower, which isn't used.", "method": "Plane-wave PAW DFT. rev-vdW-DF2 made the structures and vibrations, from starts that learned potentials proposed, and r²SCAN+rVV10, optB88-vdW and RPBE are single points on those structures. optB88-vdW is close kin to rev-vdW-DF2, so their agreement shows little, and RPBE has no dispersion, so it binds large fragments too weakly. A star marks what is adsorbed. Each fragment is alone in its cell on a clean face, where a film that grows is crowded and rough. Energies are electronic, with no zero-point energy unless they say so. The slab is Rh72, with its lowest 36 atoms held, in a cell of 1.07 nm² by 25 Å, with a dipole correction. Its k-mesh is 2×2 shifted for structures and 3×3 for energies, which are extrapolated from a Gaussian smearing of 0.2 eV. Each energy had a search for lower electronic states. rev-vdW-DF2's also tested for a magnet, and the other methods have spin only where it found one. Free molecules and solids were relaxed in rev-vdW-DF2 too, in cells and meshes of their own, and each method has one cutoff for them and the slab. Atoms count as bonded within 1.22 times the sum of their covalent radii plus 0.1 Å, and hollows of different stacking aren't told apart. Wavenumbers are with the slab held still, so by the reduced mass the stretch of a bond to one of its atoms is too low, by up to about half where that atom is much the lighter.", "search": "The learned potential PET-MAD relaxed 112 starts, which were made by docking it at random sites. It then tried 96 changes to the lowest. Another learned potential relaxed 144 more starts. DFT relaxed 5 of the proposed structures.", "known_errors": ["Against 9 binding energies of H, O and small molecules on Ru, Rh and Ir, derived from measurements, the mean absolute error was 0.33 eV (29% of the mean size) in rev-vdW-DF2, 0.49 (43%) in r²SCAN+rVV10, 0.33 (29%) in optB88-vdW and 0.29 (25%) in RPBE. In rev-vdW-DF2, all of them were too strong. RPBE's error is mostly that of NH₃ and two alkanes, which it binds too weakly or not at all. In rev-vdW-DF2, 7 differences between them of over 0.2 eV (0.61 on average) were 25% off, and 100% had the right sign. So rev-vdW-DF2 missed our pass mark (0.2 eV and 25%, with differences under 50% off and 85% right in sign). Trends between faces are barely tested. No measured case had a halogen, a precursor or a large ligand, or was on Mo or a compound.", "A random 75 early fragments were searched again, about three times as hard and from another seed. In rev-vdW-DF2 that found a state over 0.1 eV lower (3% of a mean formation energy) in 6 of them, by at most 0.8 eV. The larger ones among them had had about 50 to 65 starts on PET-MAD, where later ones have 112."], "first_starts_that_became_something_else_on_PET-MAD": {"acac* + O*": 23, "CH3C(O)CHOC(CH3)O*": 3, "CH3C(CH)O* + CH3C(O)O*": 3, "CH3C(O)CH(O)C(CH3)O*": 2, "others": 1}, "formation_energy_eV": {"reaction": "5 CH4(g) + 3 H2O(g) → CH3C(O)2CHC(CH3)O* + 9.5 H2(g)", "rev-vdW-DF2": 4.52, "r²SCAN+rVV10": 4.67, "optB88-vdW": 4.38, "RPBE": 7.77, "range": "3.39 eV, 64% of their mean size (0.29 eV without RPBE)", "signs": "agree"}, "in_rev-vdW-DF2": {"bonded": "C to 1 Rh (×2); O to 2 Rh (×3)", "bonds_to_the_slab_Å": {"C5–Rh(s)": [2.54], "O6–Rh(s)": [2.19, 2.28], "C7–Rh(s)": [2.12], "O14–Rh(s)": [2.13, 2.14], "O15–Rh(s)": [2.05, 2.12]}, "own_bonds_Å": {"C1–C5": 1.5, "C5–O6": 1.33, "C5–C7": 1.43, "C7–C9": 1.54, "C9–C10": 1.53, "C9–O14": 1.42, "C9–O15": 1.43}, "bader_charge_e": -1.24, "bader_charges_e": {"C1": 0.01, "C5": 0.6, "O6": -1.03, "C7": -0.1, "C9": 0.94, "C10": 0.03, "O14": -0.96, "O15": -0.93}, "work_function_eV": {"clean": 5.15, "with_it": 4.56}, "d_band_centre_of_the_bonded_atoms_when_clean_eV": -1.71, "largest_move_of_a_slab_atom_Å": 0.11, "wavenumbers_cm-1": "87 106 138 164 204 214 223 242 248 269 303 383 442 454 475 521 560 600 634 745 774 832 853 925 977 994 1037 1067 1137 1188 1258 1335 1340 1353 1407 1413 1425 1429 2914 2917 2944 2989 3017 3033 3043", "poses_and_their_eV_above_it_on_the_structures_mesh": [["C to 1 Rh (×2); O to 2 Rh (×3)", 0.0], ["C to 1 Rh (×2); O to 1 Rh; O to 2 Rh (×2)", 0.22], ["H to 1 Rh; O to 1 Rh; C to 1 Rh; O to 2 Rh (×2)", 0.24]], "structure_Å": "C1 0.00 0.00 2.49; H2 -0.95 -0.37 2.09; H3 0.07 -0.33 3.54; H4 0.02 1.10 2.47; C5 1.17 -0.58 1.75; O6 2.30 0.13 1.74; C7 1.20 -1.95 1.31; H8 2.17 -2.44 1.50; C9 0.06 -2.97 1.41; C10 -0.27 -3.41 2.83; H11 0.64 -3.75 3.34; H12 -0.99 -4.24 2.79; H13 -0.72 -2.58 3.40; O14 -1.13 -2.51 0.79; O15 0.61 -4.10 0.73; Rh(s) 1.32 -1.25 -0.69; Rh(s) 1.65 1.30 0.02; Rh(s) 3.72 -0.44 0.05; Rh(s) -1.10 -2.07 -1.30; Rh(s) -2.59 -3.87 0.04; Rh(s) 1.01 -3.81 -1.34; Rh(s) -0.53 -5.65 0.02"}, "run_times": ["a search for a fragment's poses with the learned potential PET-MAD (87 atoms): 802 s on 16 vCPUs (AMD EPYC).", "relaxations with a learned potential, and not DFT (87 atoms): 25 s on one shared H100.", "rev-vdW-DF2 relaxation of a slab, 6 runs (72 to 87 atoms): 34 to 488 s each on 16 vCPUs (AMD EPYC, Intel Xeon).", "rev-vdW-DF2 single point on a slab, with a search for lower electronic states, 3 runs (72 to 87 atoms): 25 to 363 s each on 16 vCPUs (AMD EPYC).", "r²SCAN+rVV10 single point on a slab, with a search for lower electronic states, 2 runs (72 to 87 atoms): 122 to 392 s each on 16 vCPUs (AMD EPYC).", "optB88-vdW single point on a slab, with a search for lower electronic states, 2 runs (72 to 87 atoms): 38 to 72 s each on 16 vCPUs (AMD EPYC).", "RPBE single point on a slab, with a search for lower electronic states, 2 runs (72 to 87 atoms): 29 to 109 s each on 16 vCPUs (AMD EPYC, Intel Xeon).", "rev-vdW-DF2 force constants of an adsorbate by finite differences in the DFT code, 3 runs (87 atoms): 565 to 879 s each on 16 vCPUs (AMD EPYC, Intel Xeon)."]}